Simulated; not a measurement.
{"formula": "BaZnTiSe4", "space_group": "P4/nbm", "property": "Seebeck coefficient against doping and temperature", "of": {"carriers": "holes"}, "method": {"name": "Boltzmann equation at a constant relaxation time, on HSE06's bands with spin–orbit coupling, as our own script fitted them to its levels and r²SCAN's", "program": "The DFT code and BoltzTraP2 26.3.1", "known_error": "In our only tests with gaps over 1 eV in r²SCAN, on three oxides and TiCoSb, whose gaps reach 2.2 eV, it fell short of all 14 measured coefficients, typically by a third."}, "notes": ["BoltzTraP2 interpolated the bands from 56 k-points that symmetry leaves distinct, and misses further points near the edges by about 4 meV.", "Each mass is that of one parabolic band with as many holes and the same conductivity or Seebeck coefficient.", "The values without an axis are for grains of all orientations side by side.", "While one sign of carrier conducts, the coefficient depends on how the relaxation time changes with energy, and not on its length. The second set of values has scattering in proportion to the density of states, which in doped crystals missed measurements by more, nearly always falling short, and sometimes had the wrong sign.", "The highest power factor is sought among the dopings of 10¹⁷ to 10²¹ per cm³ that give the coefficient the carriers' own sign, and leave the Fermi level within 0.5 eV of the gap.", "Doping only moves the Fermi level in the static crystal's bands, which is crude at 10²¹ per cm³. Phonon drag and polarons are left out, and whether the crystal can be so doped or so heated isn't calculated.", "The remaining notes are on the crystal's structure and ground state.", "The gap in r²SCAN+rVV10 is typically 20 to 30% too narrow, by our tests."], "values": {"net_doping_per_cm3": [1e+18, 1e+19, 1e+20, 1e+21], "seebeck_coefficient_microvolt_per_K": {"300 K": [544, 347, 163, 45], "600 K": [636, 438, 245, 84], "900 K": [688, 490, 294, 114]}, "seebeck_coefficient_with_scattering_by_density_of_states_microvolt_per_K": {"300 K": [490, 294, 116, -12], "600 K": [573, 375, 182, 15], "900 K": [624, 426, 229, 48]}, "seebeck_coefficient_by_axis_microvolt_per_K": {"a": {"300 K": [548, 351, 167, 46], "600 K": [640, 442, 249, 87], "900 K": [692, 494, 298, 118]}, "c": {"300 K": [541, 344, 159, 44], "600 K": [631, 433, 240, 80], "900 K": [683, 485, 289, 109]}}, "conductivity_over_relaxation_time_1e18_per_ohm_m_s": {"300 K": [0.031, 0.31, 3.0, 21], "600 K": [0.026, 0.26, 2.5, 18], "900 K": [0.02, 0.2, 1.9, 14]}, "conductivity_over_relaxation_time_by_axis_1e18_per_ohm_m_s": {"a": {"300 K": [0.024, 0.24, 2.4, 17], "600 K": [0.021, 0.21, 2.0, 15], "900 K": [0.016, 0.16, 1.6, 12]}, "c": {"300 K": [0.045, 0.45, 4.4, 28], "600 K": [0.037, 0.37, 3.5, 24], "900 K": [0.028, 0.27, 2.6, 19]}}, "fermi_level_below_the_valence_band_top_eV": {"300 K": [-0.1, -0.04, 0.04, 0.19], "600 K": [-0.26, -0.14, -0.01, 0.17], "900 K": [-0.45, -0.27, -0.09, 0.13]}, "conductivity_mass_in_electron_masses": {"300 K": [0.91, 0.91, 0.93, 1.3], "600 K": [1.1, 1.1, 1.1, 1.6], "900 K": [1.4, 1.4, 1.5, 2.0]}, "seebeck_mass_in_electron_masses": {"300 K": [1.5, 1.5, 1.5, 1.5], "600 K": [1.5, 1.5, 1.5, 1.5], "900 K": [1.5, 1.5, 1.5, 1.4]}, "highest_power_factor_over_relaxation_time_1e10_W_per_m_K2_s": {"300 K": 8.2, "600 K": 18, "900 K": 23}, "doping_at_that_power_factor_per_cm3": {"300 K": 1e+20, "600 K": 3e+20, "900 K": 4e+20}, "seebeck_coefficient_at_that_power_factor_microvolt_per_K": {"300 K": 139, "600 K": 163, "900 K": 180}, "gap_of_these_bands_eV": 2.62}, "structure": {"origin_choice": 2, "cell": {"a": 8.209, "c": 6.042}, "sites": [["Ba", "2a", 0.25, 0.25, 0], ["Zn", "2d", 0.75, 0.25, 0.5], ["Ti", "2c", 0.75, 0.25, 0], ["Se", "8m", 0.0866, 0.9134, 0.2422]], "relaxed_in": "r²SCAN+rVV10", "starting_structure": "a calculated one, made by putting other elements into a structure from the Materials Project or the Crystallography Open Database and relaxing it with the learned potential PET-OMat"}, "ground_state": {"method": "r²SCAN+rVV10", "program": "dft", "energy_above_hull_meV_per_atom": 47, "magnetic_order": "none"}, "notes_on_the_results": {"notes": ["The bands are r²SCAN's, corrected by a fit to HSE06's own levels at 47 k-points. Near the edges the fit misses a point that is left out of it by about 16 meV, on average.", "The bands have a gap of 2.62 eV, against a gap of 1.97 eV in r²SCAN with spin–orbit coupling.", "Within 0.3 eV of their top, the valence bands have maxima at A (one valley, shared by 2 bands) and at Γ (one valley, 0.25 eV lower). Near the conduction band's bottom the fit misses one of HSE06's own levels by 34 meV. Valleys with a barrier of under 15 meV between them count as one."]}, "run_times": {"this_property": ["r²SCAN single point, 2 runs (14 atoms): 11 s (24 k-points) and 19 s (96 k-points) on 4 vCPUs (AMD EPYC).", "r²SCAN single point with band energies (14 atoms, 24 k-points, bands at 59 k-points): 21 s on 16 vCPUs (AMD EPYC).", "r²SCAN single point with band energies (14 atoms, 24 k-points, bands at 28 k-points): 27 s on 4 vCPUs (AMD EPYC).", "r²SCAN+SOC single point with band energies, 4 runs (14 atoms, 24 k-points): from 9 s (bands at 8 k-points) to 66 s (bands at 70 k-points) on 16 vCPUs, summing to 2.3 min.", "Gaussian-process model of a hybrid's correction to the bands, 4 runs: 1 to 2 s each on 4 vCPUs (AMD EPYC), summing to 7 s.", "HSE06+SOC single point with band energies, 4 runs (14 atoms, 8 k-points, light settings): from 2.8 min (bands at 9 k-points) to 3.4 min (bands at 12 k-points) on 32 vCPUs (Intel Xeon), summing to 12 min.", "BoltzTraP2, band interpolation and Boltzmann transport (14 atoms, 17 bands, 56 irreducible k-points): 3 s on 4 vCPUs (AMD EPYC).", "BoltzTraP2, band interpolation and search for valleys (14 atoms, 17 bands, 56 irreducible k-points): 2 s on 4 vCPUs (AMD EPYC).", "Together these used 7.4 vCPU-hours."]}}